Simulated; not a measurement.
{"formula": "SrF2", "space_group": "Fm-3m", "property": "the optical frequencies, with the atoms that move in each", "method": {"name": "lattice dynamics at Γ, starting from the crystal as relaxed in MS2", "program": "VASP 6.6.1", "run_in": "MS2", "as_run": ["VASP calculated the vibrations at Γ from displacements in MS2, for the relaxed crystal."], "in_general": "The harmonic frequencies at the zone centre of the primitive cell are calculated in the ground state's own method and magnetic order, for a metal or an insulator. They leave out the longitudinal shift, anharmonicity and the rest of the zone, so they can't show that a crystal is stable. Against 15 or more crystals' measurements, r²SCAN's and HSE06's highest frequency was typically 2 or 3% off, more if soft. Our DFT code gives the force constants, or VASP the forces on displaced atoms, from which our own scripts take them. The scripts impose the crystal's symmetry and the acoustic sum rule, and find the modes."}, "notes": ["VASP calculated the vibrations at Γ from displacements in MS2, for the relaxed crystal."], "structure": {"cell": {"a": 5.79}, "sites": [["Sr", "4a", 0, 0, 0], ["F", "8c", 0.25, 0.25, 0.25]], "relaxed_in": "MS2", "starting_structure": "a measured one from the Crystallography Open Database"}, "values": {"lowest_optical_vibration_at_Γ_in_cm⁻¹": 224, "highest_vibration_at_Γ_without_the_longitudinal_shift_in_cm⁻¹": 288}, "notes_on_the_results": {"notes": ["Optical vibrations at Γ in cm⁻¹, each with the element that has the largest share of its kinetic energy: 224 (×3, 70% F), 288 (×3, 100% F). In a polar crystal these are the transverse frequencies.", "Each element's frequency in cm⁻¹, if one of its atoms moved in every primitive cell, all in step, with the other atoms held, as a root mean square over sites and directions: Sr 123 and F 243. The root mean square of all the frequencies at Γ, with the three acoustic ones as zero, is 211 cm⁻¹."]}, "run_times": {"this_calculation": ["VASP, MS2 forces in one displaced cell for Γ phonons, 2 runs (3 atoms, 6×6×6 k-mesh): 30 to 42 s each on 16 vCPUs."]}}